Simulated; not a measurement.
{"formula": "Ca2In9Ga", "space_group": "P4/mmm", "property": "orbital make-up of the electronic states", "method": {"name": "r²SCAN, with Löwdin's projections of the states", "program": "our DFT code", "known_error": "In our tests on 61 crystals, our DFT code and VASP agreed within 0.05 eV on a centre and 1 point on a share nine times in ten, but another choice of orbitals often changes a share by 10 to 60% of itself, and typically moves a centre by 0.1 eV, or by 0.3 for an early metal's d and 0.7 for a metal's p."}, "notes": ["Our DFT code projects the states on free atoms' orbitals, made orthogonal by Löwdin's method, and our own script averages over energy, so counts and shares are approximate.", "A shell's centre is the mean energy of the middle 80% of its filled states, over all its element's atoms, and its marks are the means around their 10% and 90% points. Its count includes its share of the bonds, so a formally empty shell has one too.", "Energies are from the Fermi level, and states are counted down to −17 eV. A shell may have gaps between its marks, so its centre is a mean and needn't be a level. Weight in a distant band can pull a mark far out, and the centre too.", "Densities of states are of both spins, and are converged to about 5%, except beside narrow peaks and in dips. Those at the Fermi level are averaged over about 0.1 eV, so beside a steep edge they take in its tail.", "The rest of the states lies in shells that aren't named, such as most elements' outer s, or in no orbital, as between the atoms. Most metals' empty p shells aren't projected on, so their neighbours' counts and shares take in part of that weight.", "The empty d shell of Ca is projected on for the shares, and not for the counts.", "The d shell of Ca is wide enough to take in part of the neighbours' states, so its weight at the Fermi level can be too high.", "These states are calculated without spin–orbit coupling, which would split In 5p."], "values": {"filled_shells": {"In 5s": {"electrons_per_atom": 1.3, "centre_eV": -4.92, "lower_mark_eV": -8.3, "upper_mark_eV": -1.4}, "In 5p": {"electrons_per_atom": 2.0, "centre_eV": -3.06, "lower_mark_eV": -7.4, "upper_mark_eV": -0.5}, "Ga 4s": {"electrons_per_atom": 1.5, "centre_eV": -4.72, "lower_mark_eV": -8.8, "upper_mark_eV": -0.8}, "Ga 4p": {"electrons_per_atom": 1.7, "centre_eV": -3.73, "lower_mark_eV": -8.0, "upper_mark_eV": -0.7}}, "states_at_the_fermi_level_per_eV_per_atom": 0.43, "mean_states_per_eV_per_atom_in_ranges_from_the_fermi_level": {"−1.5 to 0 eV": 0.46, "−0.3 to 0 eV": 0.44, "0 to 0.3 eV": 0.43, "0 to 1.5 eV": 0.47}, "shares_at_the_fermi_level_percent": {"In 5p": 56, "In 5s": 17, "Ca 3d": 15, "Ga 4p": 5, "Ga 4s": 3, "the rest": 3}, "states_at_the_fermi_level_per_eV_per_atom_of_its_element": {"Ca 3d": 0.38, "In 5s": 0.098, "In 5p": 0.32, "Ga 4s": 0.17, "Ga 4p": 0.24}}, "structure": {"cell": {"a": 4.655, "c": 14.036}, "sites": [["Ca", "2g", 0, 0, 0.3294], ["In", "1c", 0.5, 0.5, 0], ["In", "2e", 0, 0.5, 0.5], ["In", "2h", 0.5, 0.5, 0.3379], ["In", "4i", 0, 0.5, 0.1579], ["Ga", "1a", 0, 0, 0]], "relaxed_in": "r²SCAN", "starting_structure": "a calculated one from the Alexandria database"}, "ground_state": {"method": "r²SCAN", "program": "our DFT code", "energy_above_hull_meV_per_atom": 68, "magnetic_order": "none"}, "notes_on_the_results": {"notes": ["Within 1.5 eV of the Fermi level the density of states, per eV and atom and averaged over about 0.1 eV, is highest (0.55) at +1.40 eV. Within 1.5 eV of the Fermi level it is lowest (0.39) at −0.30 eV."]}, "run_times": {"this_property": ["Our DFT code, r²SCAN single point with density of states, 2 runs (12 atoms, 192 k-points, 980-point k-mesh for the density of states): 39 to 42 s each on 16 vCPUs (Intel Xeon).", "Of these, the runs added for the analysis of the shells (methods run: r²SCAN) used 10 vCPU-minutes.", "Of these, the runs added for the analysis of the Fermi level (methods run: r²SCAN) used 11 vCPU-minutes.", "A calculation may also rest on runs that weren't added for it."]}}